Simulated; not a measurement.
{"formula": "NaMgF3", "space_group": "Pnma", "property": "the elastic constants, and the bulk, shear and Young's moduli, in a hybrid", "method": {"name": "small strains in a hybrid, starting from the crystal as relaxed in B3LYP", "program": "dft", "run_in": "B3LYP", "as_run": ["The DFT code strained the relaxed crystal in B3LYP. Its stresses are corrected for a coarse k-mesh by runs of r²SCAN."], "in_general": "The crystal is strained slightly along each independent direction, in the hybrid that relaxed it and its own magnetic order. Each cell's atoms are relaxed on a coarse k-mesh, and r²SCAN's change of stress on a fine one corrects for that, except in a magnetic or correlated insulator, or where a strain nearly closes r²SCAN's gap. The moduli are Hill's means at 0 K. The DFT code relaxes the crystal and each strained cell's atoms, and gives the stresses. Our own scripts combine them and fit the constants."}, "notes": ["The DFT code strained the relaxed crystal in B3LYP. Its stresses are corrected for a coarse k-mesh by runs of r²SCAN."], "structure": {"cell": {"a": 5.528, "b": 7.7, "c": 5.37}, "sites": [["Na", "4c", 0.0493, 0.25, 0.487], ["Mg", "4a", 0, 0, 0], ["F", "4c", 0.4694, 0.25, 0.5935], ["F", "8d", 0.2055, 0.5489, 0.7028]], "relaxed_in": "B3LYP", "starting_structure": "a measured one from the Crystallography Open Database"}, "values": {"bulk_modulus_in_GPa": 73, "shear_modulus_in_GPa": 44, "Young's_modulus_in_GPa": 110}, "notes_on_the_results": {"notes": ["Elastic constants in GPa (atoms relaxed under strains of about 1%, x along a and y in the plane of a and b): C₁₁ = 139, C₁₂ = 42.2, C₁₃ = 48.4, C₂₂ = 136, C₂₃ = 38.2, C₃₃ = 126, C₄₄ = 40.8, C₅₅ = 45.6, C₆₆ = 44.8.", "A polycrystal, by Hill's mean: bulk modulus 73.0 GPa, shear modulus 44.3 GPa, Young's modulus 110 GPa, Poisson's ratio 0.25.", "Held at the hybrid's lattice and not its own, and with its atoms relaxed, r²SCAN gives a bulk modulus of 69.0 GPa and a shear modulus of 44.7 GPa."]}, "run_times": {"this_calculation": ["r²SCAN relaxation in a fixed cell for the elastic constants, 7 runs (20 atoms, 90 k-points): from 5 s to 21 s (both of those: 3 steps) on 16 vCPUs, summing to 73 s.", "B3LYP relaxation in a fixed cell for the elastic constants, 6 runs (20 atoms, 18 k-points, 3 steps): 13 to 23 s each on 16 vCPUs, summing to 1.7 min.", "r²SCAN single point for the elastic constants, 12 runs (20 atoms): from 7 s (18 k-points) to 18 s (90 k-points) on 4 vCPUs (Intel Xeon), summing to 2.5 min.", "Together these used 56 vCPU-minutes."]}}